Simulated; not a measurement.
{"series": "Scattering at NiAl(111), ending in Al, under a thin layer or a sheet", "what_changes": "the layer", "about": "These values are gathered from the members' own records, and the series may have further members that aren't given here. A pair of members is compared in the methods that have both. The methods disagree on it if two put it in opposite orders, each by more than any stated margin, and it's otherwise too close to tell if one is within that margin. Signs are counted likewise. A percentage is null where the mean size is within the margin. Agreement between methods doesn't show that they're right.", "quantities": [{"quantity": "drift_lost", "methods_and_checks": ["Plane-wave PAW DFT in the DFT code gave the probabilities with which the face reflects each Bloch state at the Fermi level of a half-infinite crystal into each other one. Boltzmann's equation then gave what that costs a current along the face, with the crystal's own band velocities and one mean free path for all states. Nothing is fitted. Structures were relaxed in r²SCAN (with rVV10 under a sheet), in cells about 1 nm wide, but for steps and ordered layers. A learned potential first relaxed any defects and roughness, and annealed or melted any cover that was laid at random, which may have ordered. All methods share those structures. Faces and their endings were chosen by their geometry, and not by their energies. drift_lost is 0 for a face that keeps every electron's velocity along it, and 1 for a diffuse one, and it passes 1 where electrons are turned back. One minus it is the specularity that gives a thick film the same resistivity under Fuchs' boundary condition on this crystal's own Fermi surface. That isn't the one that the free-electron formula would fit, nor the share that keeps its wavevector. The added resistivity times the thickness is for one such face on a film that is much thicker than the mean free path, and doesn't depend on that path. Both are means over the current's directions in the face, unless one is named. A point defect's cross-section is the rise in drift_lost over the flat bare face's, times the area for each defect. The atoms are frozen. Left out are roughness on scales beyond the cell, any conduction by surface states or by a covering layer itself, collisions while an electron lingers at the face, and a thin film's own quantised bands. This method missed its lab check. The main method differed from 14 measured rises in resistivity of thin single-crystal films, of 6 elemental metals, by a factor of 1.8 on average (all too low), with a guessed roughness or cover and the other face diffuse. In the one magnet it was over fourfold too low. It differed from 12 measured effects of covering or roughening a face by a factor of 2.0 on average, and on differences between one metal's covers did hardly better than predicting none. Nearly all of those measurements are from one laboratory. No compound has a firm check. Earlier calculations of scattering at faces missed too. For adsorbates in eight small cells, a cutoff of 570 eV, a thicker slab and a denser self-consistent mesh each moved drift_lost by at most 1.5%, four times the summed k-points by at most 3% (but one bare face's by 7%), and a deeper and finer relaxation by at most 6%. Cells 1.5 times as wide moved it by at most 3% for four rough faces and by +13% for an oxidised one, and raised four lone adsorbates' cross-sections by 0 to 23%. A smearing of 0.2 eV can itself change a face's reflections. Quantum wave packets, in tight-binding models fitted to DFT, were run on wide unrelaxed films 4 to 10 nm thick, with a lifetime of 15 fs. Their rise over the bulk's resistivity was the following multiple of this model's for the same finite film: 1.07 to 1.4 for rough Cu(111) and Cu(100), 1.4 to 1.6 for rough Rh(111), 1.6 to 2.4 for rough Mo(100), 0.8 to 0.9 for flat Cu(111), 1.2 to 1.3 for flat Rh(111), and 1.6 to 1.9 for flat Mo(100). On flat Cu(100) they gave a rise of 2 to 4%, where this model gives under 0.5%."], "members": [{"member": "flat and bare", "r²SCAN": 0.775, "PBEsol": 0.765, "LAK": 0.778}, {"member": "a thin quenched layer of Al2O3", "note": "Its two samples' drift_lost differs by 0.08.", "r²SCAN": 0.818, "PBEsol": 0.801, "LAK": 0.823}, {"member": "a thin quenched layer of SiO2", "note": "Its two samples' drift_lost differs by 0.08.", "r²SCAN": 0.852, "PBEsol": 0.84, "LAK": 0.852}], "agreement": {"margin": 0.02, "all methods": {"on_each_member's_sign": {"agree": 3, "disagree": 0}, "on_each_pair's_order": {"agree": 3, "disagree": 0}}, "PBEsol against r²SCAN": {"on_each_member's_sign": {"agree": 3, "disagree": 0}, "on_each_pair's_order": {"agree": 3, "disagree": 0}, "mean_difference": -0.013, "mean_absolute_difference_as_percent_of_the_mean_size": 1.6, "mean_absolute_difference_in_changes_between_members_as_percent_of_their_mean_size": 9.1}, "LAK against r²SCAN": {"on_each_member's_sign": {"agree": 3, "disagree": 0}, "on_each_pair's_order": {"agree": 3, "disagree": 0}, "mean_difference": 0.00267, "mean_absolute_difference_as_percent_of_the_mean_size": 0.3, "mean_absolute_difference_in_changes_between_members_as_percent_of_their_mean_size": 6.5}}}]}